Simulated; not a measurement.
{"formula": "Ta2V0.25Cr0.75O6", "space_group": "P4_2/mnm", "property": "random alloy", "of": {"alloy": "Ta2V1-xCrxO6", "x": 0.75}, "method": {"name": "r²SCAN+U (U = 1 eV on Cr and 1 eV on V) on a special quasirandom cell of 108 atoms, at 0 K and without the entropy of mixing; the gap is HSE06's without spin–orbit coupling, from that cell's highest filled level to its lowest empty one", "program": "The DFT code, and icet 4.0 for the arrangement", "known_error": "In our tests on 44 magnetic insulators of 3d metals, HSE06 missed the measured gap, mostly an edge of absorption, by 0.7 eV on average, and was usually too wide."}, "notes": ["The gap is that of one small arrangement, whose outermost levels may lie on a few atoms, so it can differ in a larger cell.", "In our tests two codes' mixing energies differed by up to 1.3 meV per atom, which here would be 0.06 eV in the interaction parameter.", "HSE06 can hold up the moments of an open d shell, and open a false gap in a compound that is really a metal, or make a real gap far too wide.", "r²SCAN+U can choose the wrong magnetic order for an end member, or give one to a crystal that really has none.", "The cell holds only 3 V atoms, so it is a rough stand-in for a random alloy.", "The distances are means over each shared site's 6 nearest atoms.", "The formation energy is relative to bcc Ta, Cr's fitted energy, V's fitted energy and O₂'s fitted energy."], "caution": "Some of these results are doubtful; see the notes after them.", "structure": {"cell": {"a": 4.758, "c": 9.24}, "sites": [["Ta", "4e", 0, 0, 0.3321], [{"V": 0.25, "Cr": 0.75}, "2a", 0, 0, 0], ["O", "4f", 0.3116, 0.3116, 0], ["O", "8j", 0.295, 0.295, 0.3217]], "relaxed_in": "r²SCAN+U", "starting_structure": "one between the relaxed Ta2VO6 and CrTa2O6, both begun in the structure of Ta2VO6, which is a measured one from the Crystallography Open Database"}, "values": {"band_gap_eV": 1.33, "mixing_energy_meV_per_atom": -4.5, "interaction_parameter_eV_per_shared_site": -0.214, "formation_energy_eV_per_atom": -2.941, "net_spin_moment_μB_per_atom": null, "mean_sizes_of_spin_moments_in_atomic_spheres_μB": {"Cr": 3.07, "V": 2.14}, "density_g_per_cm3": 8.09, "volume_Å3_per_atom": 11.62, "volume_above_vegards_law_percent": -0.1, "mean_nearest_neighbour_distances_Å": {"V–O": 2.13, "Cr–O": 2.13}}, "ground_state": {"method": "r²SCAN+U", "program": "dft", "energy_above_hull_meV_per_atom": 18}, "notes_on_the_results": {"notes": ["By a learned potential, CrTa2O6 would distort in this structure and gain 4 meV per atom. Its energy and volume leave that out, while the alloy's cell was free to distort, so the mixing energy may be too low, and the departure from Vegard's law may be the distortion's.", "Among measured and predicted phases the hull is of Ta2O5 (C2/c), CrTaO4 (I4_1md), Ta2VO6 (P4_2/mnm) and Cr, and lies 22 meV per atom below the end members in this structure, from which the mixing energy is taken.", "The cell's spins were started in the antiferromagnetic order that was found for CrTa2O6, with its ions' orbitals filled as in the end members. No other start was tried, so a lower state may exist, and a real alloy's spins may be disordered. The mixing energy is taken from each end member's own lowest state, which for Ta2VO6 is antiferromagnetic.", "The cell's net moment of 0.01 μB per atom doesn't count as a value, since it depends on how this one arrangement shares the atoms between the two directions of spin.", "The structure is the supercell's average, in Ta2VO6's symmetry, and the atoms lie up to 0.14 Å from its sites. A learned potential took the relaxation's first steps, and DFT finished it.", "The lowest calculated mixture of competing phases rests on the fitted energy of Cr, with which that metal's compounds are usually off by 0.1 eV for each of its atoms, and seldom by over 0.3. Alloys and other metal-rich compounds of Cr are left out in r²SCAN+U, and one of them might lower the mixture."]}, "run_times": {"this_property": ["r²SCAN+U single point, 7 runs (18 atoms): from 8 s (100 k-points, light settings) to 17 s (192 k-points, spin-polarised) on 4 vCPUs (AMD EPYC), summing to 82 s.", "r²SCAN+U single point, 6 runs (spin-polarised): from 8 s (18 atoms, 256 k-points) to 27 s (36 atoms, 64 k-points, light settings) on 16 vCPUs (AMD EPYC), summing to 93 s.", "r²SCAN+U relaxation (18 atoms, 100 k-points, spin-polarised, 6 steps): 11 s on 16 vCPUs (AMD EPYC).", "r²SCAN+U single point with band energies, 3 runs (36 atoms, spin-polarised): from 20 s (32 k-points, bands at 14 k-points) to 72 s (96 k-points, bands at 61 k-points) on 16 vCPUs (AMD EPYC), summing to 2.4 min.", "r²SCAN+U+SOC single point with band energies (36 atoms, 32 k-points, bands at 14 k-points): 4.9 min on 16 vCPUs (AMD EPYC).", "The learned potential PET-OMat, first guess at the structure, which DFT may not use (18 atoms): 8 s on 4 vCPUs (AMD EPYC).", "r²SCAN+U single point, 8 runs (spin-polarised): from 19 s (18 atoms, 75 k-points) to 37 s (36 atoms, 12 k-points, light settings) on 4 vCPUs (Intel Xeon), summing to 3.4 min.", "r²SCAN+U single point, 7 runs (spin-polarised): from 14 s (36 atoms, 54 k-points, light settings) to 15 min (108 atoms, 45 k-points) on 16 vCPUs (Intel Xeon), summing to 17 min.", "r²SCAN+U search for the lowest filling of the orbitals, 2 runs (spin-polarised, light settings): 37 s (36 atoms, 12 k-points) and 2.1 min (18 atoms, 18 k-points) on 4 vCPUs (Intel Xeon).", "r²SCAN+U relaxation, 2 runs (spin-polarised): 21 s (18 atoms, 100 k-points, 6 steps) and 14 min (108 atoms, 18 k-points, 5 steps) on 16 vCPUs (Intel Xeon).", "r²SCAN+U single point with band energies, 4 runs (spin-polarised): from 70 s (36 atoms, 96 k-points, bands at 12 k-points) to 21 min (108 atoms, 45 k-points, bands at 85 k-points) on 16 vCPUs (Intel Xeon), summing to 33 min.", "The learned potential PET-OMat, relaxations of the shaken end members, with the choice of their supercell (108 atoms): 90 s on 4 vCPUs (AMD EPYC).", "icet and the learned potential PET-OMat, search for a special quasirandom structure, and its relaxation to start DFT from (108 atoms): 66 s on 4 vCPUs (AMD EPYC).", "r²SCAN+U relaxation, unconverged, 2 runs (108 atoms, 18 k-points, spin-polarised, 6 steps): 16 to 22 min each on 16 vCPUs (Intel Xeon).", "HSE06 single point with band energies (108 atoms, 8 k-points, bands at 1 k-point, spin-polarised): 9.2 min on 32 vCPUs (Intel Xeon).", "Together these used 35 vCPU-hours.", "Of these, the runs added for a random alloy's supercell (methods run: r²SCAN+U, a learned potential, HSE06) used 34 vCPU-hours.", "A calculation may also rest on runs that weren't added for it.", "Its runs, timed or not, include those on its pure end members."]}}